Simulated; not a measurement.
{"material": "MgCuSn", "space_group": "F-43m (216)", "method": "Plane-wave PAW DFT in our DFT code, on a perfect, fully ordered crystal, which may really be disordered, or stable only at another pressure or temperature. The main method, r²SCAN, relaxed it at 0 K within its space group, and searched its primitive cell for a lower electronic or magnetic state. Its Fermi surface is in r²SCAN, PBEsol, LAK (the meta-GGA of Lebeda, Aschebrock and Kümmel), HSE06 and r²SCAN with spin–orbit coupling, all from that structure and any moments, with no further search. Spin–orbit coupling is left out unless it's named. The interpolated bands were cut into sheets at a row of energies, for a thermal mean at 295 K, and Chambers's formula was summed over the electrons' semiclassical orbits on them, without magnetic breakdown. Except in any section on phonons, the scattering isn't calculated. Every state is assumed to have either the same mean free path λ or the same relaxation time, whose size then cancels from the weak-field Hall coefficient.", "definitions": "The Hall tensor R is that of E = (R B) × J, and is negative for electrons. Its mean is a third of its trace. The Hall density is 1/|eR|, from that mean, and counts the carriers only for a single round pocket. ρλ is the resistivity times an equal path, and its mean is that of the mean conductivity. The Hall mobility is the size of the mean R over the mean resistivity, so in an anisotropic metal it mixes directions. It's left out where the anisotropy is extreme, or puts it above the mobility for every choice of axes. The ballistic conductance is per area of the named plane. x lies along a, y in the plane of a and b, and z at right angles to both.", "tests": "Our tests, as shares of a Hall tensor's largest component (or of 0.5e-10 m³/C, if that is more), for assumed scattering: in the main method, finer meshes and sheets moved about 4,000 metals' tensors at 0 K by a median 0.3%, about one in 100 by over 10%, and the worst by 56%. Our own sum over the triangles stands in for the orbits where the usual sheets failed, where ρλ differs over tenfold between directions, or where the tensors at 0 and 295 K lie very far apart. In PBEsol, VASP with BoltzTraP2 repeated 131 cells of up to 8 atoms within a median 2.5% for equal paths and 5% for equal times, though a tenth were over about 20% off, and the worst 73%. The finer settings moved the mean transverse magnetoresistance at 100 T nm by a median 0.3% of itself and up to 20%, where it's over 0.001%. HSE06's k-mesh is twice as coarse as the others', and neither it nor the phonons' meshes were tested.", "lab_check": "Our Hall coefficients missed their lab check, which was fixed beforehand for equal paths. In 15 nonmagnetic compounds at room temperature, two of them silicides and none an aluminide, the main method's differed from the measured ones by a median 59%, with one sign wrong, and 5 of 14 elements' signs were wrong too. For equal times the compounds' differed by 57%, with no sign wrong. With the phonons' own scattering they differed by 39%, with no sign wrong, in the 14 that gave a value. Most of the measurements are of films or were read off figures, and three doubtful ones were left out. Other studies of three of our worst misses, which we looked for only afterwards, differ from those used by up to tenfold and lie nearer to ours, so these figures may overstate our errors up to twofold.", "series": ["Crystals in F-43m with 1 Cu, 1 Mg and 1 X in the primitive cell: Hall coefficients"], "with_the_phonons'_scattering": {"method": "The linearised Boltzmann equation was solved at 295 K, at each functional's own 0 K lattice and without spin–orbit coupling, with harmonic phonons and their couplings from density-functional perturbation theory. It leaves out thermal expansion, anharmonicity, defects and all other scattering. The mean free path is ρλ over the resistivity, averaged over three axes.", "by_method": {"r²SCAN": {"Hall_coefficient_1e-10_m3_C": 2.02, "resistivity_uohm_cm": 5.77, "mean_free_path_nm": 18.5, "Hall_mobility_cm2_V_s": 35.0, "cell_lengths_A": [6.178, 6.178, 6.178]}, "PBEsol": {"Hall_coefficient_1e-10_m3_C": 2.09, "resistivity_uohm_cm": 5.44, "mean_free_path_nm": 19.5, "Hall_mobility_cm2_V_s": 38.0, "cell_lengths_A": [6.154, 6.154, 6.154]}, "RPBE": {"Hall_coefficient_1e-10_m3_C": 2.49, "resistivity_uohm_cm": 6.73, "mean_free_path_nm": 16.7, "Hall_mobility_cm2_V_s": 37.0, "cell_lengths_A": [6.316, 6.316, 6.316]}}, "the_resistivity's_lab_check": "This method missed its lab check. At room temperature the main method differed from the measured phonon-limited resistivities of 10 compounds by a factor of 1.6 on average (7 too low). Studies of one compound can differ by 70%. It differed from 16 less certain values, most of which include defects' resistance, by a factor of 1.9 on average (15 too low)."}, "Hall_coefficient_at_295_K_for_assumed_scattering_1e-10_m3_C": {"r²SCAN": {"equal_mean_free_paths": 1.93, "equal_relaxation_times": 1.72}, "PBEsol": {"equal_mean_free_paths": 1.88, "equal_relaxation_times": 1.8}, "LAK": {"equal_mean_free_paths": 1.96, "equal_relaxation_times": 1.66}, "HSE06": {"equal_mean_free_paths": 1.91, "equal_relaxation_times": 1.69}, "r²SCAN with spin–orbit coupling": {"equal_mean_free_paths": 2.01, "equal_relaxation_times": 1.73}}, "its_mean_for_equal_paths": {"sign": "All 5 methods with a value have it positive, though they share that assumption.", "range_across_methods_1e-10_m3_C": 0.13, "as_percent_of_their_mean_size": 6.7}, "from_that_mean": {"r²SCAN": {"sign": "as of holes", "Hall_density_1e22_per_cm3": 3.24, "Hall_density_per_atom": 0.637, "Hall_mobility_for_each_nm_of_path_cm2_V_s": 1.8}, "PBEsol": {"sign": "as of holes", "Hall_density_1e22_per_cm3": 3.32, "Hall_density_per_atom": 0.652, "Hall_mobility_for_each_nm_of_path_cm2_V_s": 1.76}, "LAK": {"sign": "as of holes", "Hall_density_1e22_per_cm3": 3.18, "Hall_density_per_atom": 0.625, "Hall_mobility_for_each_nm_of_path_cm2_V_s": 1.83}, "HSE06": {"sign": "as of holes", "Hall_density_1e22_per_cm3": 3.26, "Hall_density_per_atom": 0.641, "Hall_mobility_for_each_nm_of_path_cm2_V_s": 1.79}, "r²SCAN with spin–orbit coupling": {"sign": "as of holes", "Hall_density_1e22_per_cm3": 3.11, "Hall_density_per_atom": 0.611, "Hall_mobility_for_each_nm_of_path_cm2_V_s": 1.84}}, "by_band_in_r²SCAN_for_equal_paths": {"about": "The bands near the Fermi level, upwards in energy, but for those with next to no part. Two that a screw axis sticks together on a face of the zone count as one.", "bands": [{"percent_of_the_conductivity": 7.8, "part_of_the_mean_Hall_coefficient_1e-10_m3_C": 0.452}, {"percent_of_the_conductivity": 38.4, "part_of_the_mean_Hall_coefficient_1e-10_m3_C": 1.17}, {"percent_of_the_conductivity": 53.8, "part_of_the_mean_Hall_coefficient_1e-10_m3_C": 0.307}]}, "magnetoresistance": {"about": "The rise of the resistivity in a field, in % and to no finer than 0.001, for equal paths. It depends only on the field times the path. A mean is over fields and currents along x, y and z. These values have no lab check.", "transverse_mean": {"r²SCAN": {"100 T nm": 0.81, "1000 T nm": 23.0}, "PBEsol": {"100 T nm": 0.88, "1000 T nm": 23.0}, "LAK": {"100 T nm": 0.77, "1000 T nm": 22.0}, "HSE06": {"100 T nm": 0.8, "1000 T nm": 23.0}, "r²SCAN with spin–orbit coupling": {"100 T nm": 0.62, "1000 T nm": 21.0}}, "longitudinal_mean": {"r²SCAN": {"100 T nm": 0.89, "1000 T nm": 19.0}, "PBEsol": {"100 T nm": 0.99, "1000 T nm": 19.0}, "LAK": {"100 T nm": 0.79, "1000 T nm": 18.0}, "HSE06": {"100 T nm": 0.85, "1000 T nm": 19.0}, "r²SCAN with spin–orbit coupling": {"100 T nm": 0.61, "1000 T nm": 17.0}}}, "Fermi_surface": {"r²SCAN": {"rho_lambda_1e-16_ohm_m2": 10.7, "mean_speed_1e5_m_s": 11.1, "ballistic_conductance_1e15_S_m2": {"(001)": 0.704, "(110)": 0.686, "(111)": 0.712}}, "PBEsol": {"rho_lambda_1e-16_ohm_m2": 10.7, "mean_speed_1e5_m_s": 10.7, "ballistic_conductance_1e15_S_m2": {"(001)": 0.705, "(110)": 0.686, "(111)": 0.712}}, "LAK": {"rho_lambda_1e-16_ohm_m2": 10.7, "mean_speed_1e5_m_s": 11.2, "ballistic_conductance_1e15_S_m2": {"(001)": 0.702, "(110)": 0.685, "(111)": 0.713}}, "HSE06": {"rho_lambda_1e-16_ohm_m2": 10.7, "mean_speed_1e5_m_s": 12.3, "ballistic_conductance_1e15_S_m2": {"(001)": 0.703, "(110)": 0.687, "(111)": 0.713}}, "r²SCAN with spin–orbit coupling": {"rho_lambda_1e-16_ohm_m2": 10.9, "mean_speed_1e5_m_s": 10.8, "ballistic_conductance_1e15_S_m2": {"(001)": 0.685, "(110)": 0.675, "(111)": 0.703}}}, "at_0_K": {"Hall_coefficient_1e-10_m3_C": {"r²SCAN": {"equal_mean_free_paths": 1.92, "equal_relaxation_times": 1.72}}, "largest_change_of_a_component_with_finer_meshes_and_sheets_in_r²SCAN": {"equal_mean_free_paths": {"1e-10_m3_C": 0.002, "percent_of_the_largest_component": 0.1}, "equal_relaxation_times": {"1e-10_m3_C": 0.003, "percent_of_the_largest_component": 0.2}}}, "copper_calculated_likewise": {"Hall_coefficient_at_295_K_1e-10_m3_C": {"with_the_phonons'_scattering": {"r²SCAN": -0.399, "PBEsol": -0.389, "RPBE": -0.477}, "equal_mean_free_paths": {"r²SCAN": -0.357, "PBEsol": -0.358, "LAK": -0.35, "HSE06": -0.375}, "equal_relaxation_times": {"r²SCAN": -0.452, "PBEsol": -0.453, "LAK": -0.444, "HSE06": -0.472}}, "transverse_magnetoresistance_at_100_T_nm_percent": {"r²SCAN": 0.027, "PBEsol": 0.027, "LAK": 0.027, "HSE06": 0.028}}, "structure_in_r²SCAN": {"conventional_cell": {"lengths_A": [6.178, 6.178, 6.178], "angles_deg": [90.0, 90.0, 90.0]}, "primitive_vectors_A": [[0.0, 3.089, 3.089], [3.089, 0.0, 3.089], [3.089, 3.089, 0.0]], "fractional_sites": [["Mg", 0.0, 0.0, 0.0], ["Cu", 0.25, 0.25, 0.25], ["Sn", 0.5, 0.5, 0.5]]}, "run_times": ["r²SCAN relaxation of the crystal, with a search for lower electronic states, in our DFT code (3 atoms): 13 s on 32 vCPUs (AMD EPYC).", "r²SCAN Fermi sheets at 295 K, with their orbits in a magnetic field, in our DFT code (3 atoms): 159 s on 16 vCPUs (Intel Xeon).", "r²SCAN Fermi sheets at 0 K, with their orbits in a magnetic field, in our DFT code, 2 runs (3 atoms): 25 to 41 s each on 16 vCPUs (Intel Xeon).", "PBEsol Fermi sheets at 295 K, with their orbits in a magnetic field, in our DFT code (3 atoms): 208 s on 16 vCPUs (AMD EPYC 9755).", "LAK Fermi sheets at 295 K, with their orbits in a magnetic field, in our DFT code (3 atoms): 128 s on 16 vCPUs (AMD EPYC 9755).", "HSE06 Fermi sheets at 295 K, with their orbits in a magnetic field, in our DFT code (3 atoms): 173 s on 16 vCPUs (AMD EPYC 9755).", "r²SCAN with spin–orbit coupling Fermi sheets at 295 K, with their orbits in a magnetic field, in our DFT code (3 atoms): 70 s on 16 vCPUs (AMD EPYC).", "r²SCAN phonons and their Hall coefficient, in our DFT code (3 atoms): 218 s on 32 vCPUs (Intel Xeon).", "PBEsol relaxation of the crystal, with a search for lower electronic states, in our DFT code (3 atoms): 16 s on 32 vCPUs (AMD EPYC).", "PBEsol phonons and their Hall coefficient, in our DFT code (3 atoms): 304 s on 32 vCPUs (AMD EPYC 9755).", "RPBE relaxation of the crystal, with a search for lower electronic states, in our DFT code (3 atoms): 13 s on 32 vCPUs (AMD EPYC).", "RPBE phonons and their Hall coefficient, in our DFT code (3 atoms): 153 s on 32 vCPUs (AMD EPYC)."]}